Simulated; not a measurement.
{"formula": "Cs3NaAu2P2", "space_group": "Pm", "property": "band gap", "method": {"name": "HSE06, without phonons or spin–orbit coupling, but for the values that name the coupling", "program": "dft", "known_error": "In our tests on 150 semiconductors to which it gave 1 to 4 eV, HSE06 missed the measured gap by 0.3 eV on average, and was up to about 1 eV too narrow in ionic ones."}, "notes": ["HSE06's band edges were sought on its k-mesh, at points where the ground state's bands lie at or near their edges, and where its own levels pointed to a narrower gap. So a place that symmetry doesn't fix is usually taken from those bands, and is only rough.", "The change that spin–orbit coupling makes to the gap is from HSE06 made self-consistent with it.", "In our tests on 16 gaps under 4 eV, HSE06 with the coupling was 0.2 eV narrower than measured on average, and it can be 1 eV narrower in an ionic crystal.", "Coordinates of k are in the reciprocal axes of the conventional cell."], "values": {"band_gap_eV": 1.28, "gap_type": "indirect", "valence_top_at": "near k = (0.39, 0.01, −0.07)", "conduction_bottom_at": "Γ", "least_direct_gap_eV": 1.35, "least_direct_gap_at": "Γ", "band_gap_with_spin_orbit_eV": 1.23, "least_direct_gap_with_spin_orbit_eV": 1.31}, "structure": {"cell": {"a": 6.457, "b": 6.25, "c": 6.582, "beta": 105.96}, "sites": [["Cs", "1a", 0, 0, 0], ["Cs", "1a", 0.3366, 0, 0.6447], ["Cs", "1b", 0.6436, 0.5, 0.9299], ["Na", "1b", 0.3703, 0.5, 0.3403], ["Au", "2c", 0.8044, 0.2441, 0.4467], ["P", "1a", 0.5553, 0, 0.2221], ["P", "1b", 0.0653, 0.5, 0.6242]], "relaxed_in": "r²SCAN+rVV10", "starting_structure": "a calculated one from the Open Quantum Materials Database"}, "ground_state": {"method": "r²SCAN+rVV10", "program": "dft", "energy_above_hull_meV_per_atom": 54, "band_gap_eV": 0.97, "band_gap_with_spin_orbit_eV": 0.9, "magnetic_order": "none"}, "run_times": {"this_property": ["HSE06 single point with band energies, 2 runs (8 atoms): 17 s (20 k-points, bands at 2 k-points) and 29 s (72 k-points, bands at 7 k-points) on 16 vCPUs.", "HSE06+SOC single point with band energies (8 atoms, 20 k-points, bands at 2 k-points): 96 s on 16 vCPUs (Intel Xeon).", "Together these used 38 vCPU-minutes."]}}